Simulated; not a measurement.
{"subject": "Segregation of Ni in place of Si to the coincidence interface of tetragonal MoSi2(110) with Ti-terminated TiN(111)", "series": ["Guests in place of Si at the coincidence interface of tetragonal MoSi2(110) with Ti-terminated TiN(111), in which the guest changes", "Ni in place of Si at the interfaces of MoSi2 (C11b), in which the other material or the faces that meet changes"], "method": "Plane-wave PAW r²SCAN, at a cutoff of 510 eV, with no spin–orbit coupling, zero-point energy or entropy. The periodic cell has 135 sites and one guest for every 0.71 nm² of the interface, 9.0 Å from its images. Its size is fixed, and its second interface, whose atoms are held, is 13.6 Å away across the MoSi2. The learned potential PET-MAD proposed forms at the interface from 63 starts. r²SCAN relaxed 6 of those forms, mostly the likeliest to be lowest. The perfect crystal, in a cell of 81 sites, was searched likewise. Throughout, the perfect crystal included, the guest replaces one Si atom. It may prefer another sort of site, which isn't compared here. A guest beside a vacancy wasn't tried, and a large one may lie lower there. Nor was it tried on the sites of the TiN or inside that, where it may lie lower. Relaxations ran to 0.015 eV/Å, looser than the program's default, on 6 k-points with a Gaussian smearing of 0.25 eV. Each energy is a single point on 35 k-points, at a smearing of 0.15 eV, with a search for lower electronic states, extrapolated to no smearing. In those the program solves a few k-points and interpolates to the rest, which isn't its default, and the search's trials take a coarser mesh. The other cells' meshes are about as dense. The other methods are such single points on r²SCAN's lowest structures, scaled to their own volume of MoSi2: PBEsol (480 eV, lengths × 0.9978) and RPBE (480 eV, lengths × 1.0101). Neighbours are an element's atoms up to 1.25 times as far as its nearest. A segregation energy is a form's energy less that of the guest's lowest form in the perfect crystal, so a negative one means that the interface binds it. The perfect crystal's lowest form was also relaxed in r²SCAN in a cell of 432 sites. That changes its lowest energy by -0.29 eV in r²SCAN, -0.23 eV in PBEsol and -0.23 eV in RPBE, and the segregation energies count from there. Whether the guest would dissolve or precipitate isn't tested.", "known_errors": "In our tests on 6 cases at interfaces, twice the area moved the lowest segregation energy by 0.04 eV on average (8% of the mean size, and at most 0.11 eV), and the change in the work of separation by 0.07 eV on average (8% of the mean size, and at most 0.18 eV). Harder searches on other potentials found a form over 0.05 eV lower, in the bulk or at the interface, in none of 20 random cases, and on the faces in 4 of 20. None of those tests had a compound wire or SiO2. In MoSi2 and WSi2 a defect's energy can converge slowly with the cell's size. So a weak binding's sign may differ at a lower coverage. ", "lab_check": "Too few measurements could be compared to pass or fail our segregation energies at interfaces. Against the only one, a loosely measured enthalpy at Al's interface with Al₂O₃, r²SCAN bound the guest too weakly, by 57% of the measured size.", "clean_interface": {"method": "r²SCAN", "surface_cells_of_wire_and_partner": [4, 9], "angle_between_their_shortest_lattice_vectors_deg": 0.1, "wire_strain_percent": 0, "partner_principal_strains_percent": [0.9, 0.6], "wire_thickness_A": 13.6, "partner_thickness_A": 9.6, "wire_atoms_in_a_full_layer": 12, "wire_atoms_added_at_the_interface": 0, "wires_outer_layers": [{"atoms": 12, "spacing_from_the_partners_first_layer_A": 2.34}], "pairs_across_the_interface": {"Mo-N": {"shortest_A": 3.6}, "Mo-Ti": {"shortest_A": 2.52, "within_3.77_A": {"pairs_per_nm2": 24.0, "mean_A": 3.26}}, "Si-N": {"shortest_A": 3.49}, "Si-Ti": {"shortest_A": 2.47, "within_3.25_A": {"pairs_per_nm2": 19.8, "mean_A": 2.66}}}, "work_of_separation_J_m2": 4.33, "work_of_parting_one_layer_within_the_wire_J_m2": 3.93, "found_by": "learned potentials' searches over translations and the number of the wire's formula units, with the lowest forms relaxed in r²SCAN. The orientation and termination were chosen, and the interface was kept sharp."}, "in_the_perfect_crystal": [{"form": "in place of Si", "r²SCAN": {"site_without_the_guest": {"neighbours": "9 Si at a mean 2.88 Å and 5 Mo at a mean 2.60 Å", "Voronoi_volume_A3": 13.4}, "guest_to_neighbours_A": {"Si": [2.46, 2.46, 2.46, 2.46, 2.54], "Mo": [2.64, 2.69, 2.69, 2.7, 2.7]}, "guest_Voronoi_volume_A3": 12.8, "largest_move_of_the_host_A": 0.13, "guest_Bader_charge_e": -0.25, "guest_Hirshfeld_moment_muB": 0.52}, "PBEsol": {"guest_Hirshfeld_moment_muB": 0.0}, "RPBE": {"guest_Hirshfeld_moment_muB": 0.0}}], "at_the_interface": [{"form": "in place of Si, 1.1 Å from the plane", "such_places_per_nm2": 2.82, "r²SCAN": {"site_without_the_guest": {"neighbours": "4 Si at a mean 2.64 Å, 4 Mo at a mean 2.63 Å and 3 Ti at a mean 2.89 Å", "Voronoi_volume_A3": 14.1}, "guest_to_neighbours_A": {"Si": [2.38, 2.46, 2.51, 2.77], "Ti": [2.53, 2.56], "Mo": [2.67, 2.69, 2.77, 2.91]}, "guest_Voronoi_volume_A3": 13.7, "largest_move_of_the_host_A": 0.32, "guest_Bader_charge_e": -0.63, "guest_Hirshfeld_moment_muB": 0.0, "segregation_energy_eV": -0.74}, "PBEsol": {"guest_Hirshfeld_moment_muB": 0.0}, "RPBE": {"guest_Hirshfeld_moment_muB": 0.0}}, {"form": "in place of Si, 1.1 Å from the plane", "such_places_per_nm2": 2.82, "r²SCAN": {"site_without_the_guest": {"neighbours": "4 Mo at a mean 2.62 Å, 5 Si at a mean 2.76 Å, 2 Ti at a mean 2.71 Å and 3 N at a mean 3.94 Å", "Voronoi_volume_A3": 14.2}, "guest_to_neighbours_A": {"Si": [2.43, 2.47, 2.52, 2.78], "Ti": [2.53, 2.56], "Mo": [2.68, 2.7, 2.73, 2.91], "N": [3.29, 3.92, 3.92]}, "guest_Voronoi_volume_A3": 13.8, "largest_move_of_the_host_A": 0.29, "guest_Bader_charge_e": -0.61, "guest_Hirshfeld_moment_muB": 0.0, "segregation_energy_eV": -0.68}}, {"form": "in place of Si, 1.4 Å from the plane (the tightest site)", "such_places_per_nm2": 1.41, "r²SCAN": {"site_without_the_guest": {"neighbours": "4 Mo at a mean 2.58 Å, 6 Si at a mean 2.70 Å and 1 Ti at a mean 2.47 Å", "Voronoi_volume_A3": 12.9}, "guest_to_neighbours_A": {"Si": [2.35, 2.35, 2.36, 2.4], "Ti": [2.4], "Mo": [2.53, 2.67, 2.73, 2.73]}, "guest_Voronoi_volume_A3": 12.0, "largest_move_of_the_host_A": 0.21, "guest_Bader_charge_e": -0.6, "guest_Hirshfeld_moment_muB": 0.0, "segregation_energy_eV": -0.57}}, {"form": "in place of Si, 1.4 Å from the plane", "such_places_per_nm2": 1.41, "r²SCAN": {"site_without_the_guest": {"neighbours": "4 Mo at a mean 2.57 Å, 6 Si at a mean 2.72 Å and 1 Ti at a mean 2.47 Å", "Voronoi_volume_A3": 13.1}, "guest_to_neighbours_A": {"Ti": [2.37], "Si": [2.37, 2.4, 2.4, 2.45], "Mo": [2.54, 2.65, 2.7, 2.7]}, "guest_Voronoi_volume_A3": 12.2, "largest_move_of_the_host_A": 0.18, "guest_Bader_charge_e": -0.54, "guest_Hirshfeld_moment_muB": 0.0, "segregation_energy_eV": -0.52}}, {"form": "in place of Si, 1.1 Å from the plane", "such_places_per_nm2": 1.41, "r²SCAN": {"site_without_the_guest": {"neighbours": "4 Si at a mean 2.66 Å, 4 Mo at a mean 2.63 Å and 3 Ti at a mean 2.88 Å", "Voronoi_volume_A3": 14.2}, "guest_to_neighbours_A": {"Si": [2.44, 2.54, 2.55, 2.72], "Ti": [2.57, 2.57], "Mo": [2.62, 2.62, 2.82, 2.89], "N": [3.36, 3.92, 3.92]}, "guest_Voronoi_volume_A3": 13.9, "largest_move_of_the_host_A": 0.2, "guest_Bader_charge_e": -0.58, "guest_Hirshfeld_moment_muB": 0.08, "segregation_energy_eV": -0.52}}, {"form": "in place of Si, 1.1 Å from the plane (the roomiest site)", "such_places_per_nm2": 1.41, "r²SCAN": {"site_without_the_guest": {"neighbours": "4 Mo at a mean 2.62 Å, 6 Si at a mean 2.85 Å, 3 Ti at a mean 2.91 Å and 3 N at a mean 3.94 Å", "Voronoi_volume_A3": 14.2}, "guest_to_neighbours_A": {"Si": [2.48, 2.57, 2.57, 2.71], "Ti": [2.57, 2.57], "Mo": [2.62, 2.62, 2.78, 2.89], "N": [3.31, 3.99, 3.99]}, "guest_Voronoi_volume_A3": 14.0, "largest_move_of_the_host_A": 0.17, "guest_Bader_charge_e": -0.53, "guest_Hirshfeld_moment_muB": 0.35, "segregation_energy_eV": -0.45}}], "lowest_form": {"segregation_energy_eV": {"r²SCAN": -0.74, "PBEsol": -0.71, "RPBE": -0.72}, "agreement": "The methods agree on the sign. In r²SCAN, PBEsol and RPBE the interface binds the guest. They span 0.03 eV, or 4% of the largest."}, "cohesion": {"method": "The cell is parted between its two materials by 13 Å of vacuum, with a dipole correction, and relaxed. The change in the work of separation is the guest's energy on the faces less that in its lowest form at the interface (Rice and Wang's measure), so a positive one strengthens it and a negative one embrittles it. This is ideal brittle parting, with no plasticity, and it matters only as far as the guest gathers there. r²SCAN relaxed 3 of the potential's forms on the faces. The two materials stay joined at the cell's second interface.", "lab_check": "This sort missed its lab check, of the sign of a guest's effect on adhesion. With the guest in the lowest form that counted on either face, r²SCAN (in some cases r²SCAN+rVV10) had the right sign in 12 of 13 cases where it lowers a measured adhesion, and in 6 of 11 where it raises one (3 of 11 before we found values on oxides' faces unsound, and stopped counting them). With the guest kept on the wire's face those were 9 of 13 and 9 of 11. Most of the measurements are loose, and a bare face can be far more reactive than a real one.", "doubts": ["Some of these results are doubtful; see the notes after them."], "with_the_guest_on_the_face_of_the_wire": {"form": "in place of Si, in the outermost plane of the face of MoSi2", "r²SCAN": {"site_without_the_guest": {"neighbours": "4 Si at a mean 2.61 Å and 4 Mo at a mean 2.61 Å"}, "guest_to_neighbours_A": {"Si": [2.52, 2.6, 2.6, 2.66], "Mo": [2.58, 2.61, 2.61, 2.78]}, "largest_move_of_the_host_A": 0.06, "guest_Bader_charge_e": -0.16, "guest_Hirshfeld_moment_muB": 0.0, "change_in_work_function_eV": 0.19, "segregation_energy_eV": -1.37}, "PBEsol": {"guest_Hirshfeld_moment_muB": 0.0}, "RPBE": {"guest_Hirshfeld_moment_muB": 0.0}, "change_in_work_of_separation_eV_per_guest": {"r²SCAN": -0.63, "PBEsol": -0.62, "RPBE": -0.66}, "at_this_coverage": {"r²SCAN": {"J_m2": -0.14, "percent_of_the_clean_work": -3.3}}, "agreement": "The methods agree on the sign. In r²SCAN, PBEsol and RPBE it lowers the work of separation of the interface. They span 0.04 eV, or 6% of the largest."}, "with_the_guest_on_the_face_of_the_other_material": {"form": "1.7 Å beyond the outermost plane of the face of TiN, with one Si site left empty on the other face", "r²SCAN": {"site_without_the_guest": {"neighbours": "4 Si at a mean 2.61 Å and 4 Mo at a mean 2.61 Å"}, "guest_to_neighbours_A": {"Ti": [2.42, 2.43, 2.43]}, "largest_move_of_the_host_A": 0.07, "guest_Bader_charge_e": -0.92, "guest_Hirshfeld_moment_muB": 0.56, "change_in_work_function_eV": -0.28, "segregation_energy_eV": -0.14}, "PBEsol": {"guest_Hirshfeld_moment_muB": 0.27}, "RPBE": {"guest_Hirshfeld_moment_muB": 0.39}, "change_in_work_of_separation_eV_per_guest": {"r²SCAN": 0.6, "PBEsol": 0.92, "RPBE": 0.39}, "at_this_coverage": {"r²SCAN": {"J_m2": 0.14, "percent_of_the_clean_work": 3.1}}, "agreement": "The methods agree on the sign. In r²SCAN, PBEsol and RPBE it raises the work of this parting, which isn't the easiest. They span 0.53 eV, or 58% of the largest."}, "notes_on_the_results": {"doubts": ["In r²SCAN, PBEsol and RPBE, on the faces, the cell without the guest is magnetic, and the guest can change its moments.", "The clean MoSi2 parts more easily within itself, so this isn't where the joint would break, and its own atoms may also gain by staying on the other face."]}}, "structure": {"about": "The lowest form at the interface, relaxed in r²SCAN, in Å, from the guest outwards. The interface is normal to z.", "cell": [[9.035, 0.0, 0.0], [4.496, 7.837, 0.0], [1.122, 0.65, 23.159]], "atoms": "Ni 0.00 0.00 0.00; Si 0.02 2.31 -0.57; Si -2.10 -1.26 -0.21; Si 2.16 -1.26 -0.24; Ti 1.51 0.04 2.03; Ti -1.52 0.05 2.06; Mo -2.31 1.29 -0.36; Mo 2.34 1.28 -0.34; Mo 0.03 -2.75 -0.31; Si 1.11 0.60 -2.47; Mo -1.13 -0.69 -2.59; Ti -0.02 2.68 1.90; N 0.00 -0.80 3.22; Ti 0.00 -2.52 2.20; Si 1.12 -1.99 -2.49; Si -1.17 1.92 -2.62; N 1.49 1.79 3.14; N -1.52 1.79 3.15; Si -1.12 -3.29 -2.50; Mo 1.13 3.25 -2.59; Si -3.37 0.64 -2.62; Mo 3.38 -0.69 -2.60; Si -2.17 3.82 -0.22; Ti 2.98 -2.58 1.98; Si 2.14 3.85 -0.23; Ti -2.99 -2.58 1.99; N 3.01 -0.84 3.14; N -3.02 -0.83 3.14; Ti -0.01 0.91 4.37; Ti 3.03 2.69 1.99; Si -4.48 -0.06 -0.54; Si 3.38 1.93 -2.56; Si -3.38 -1.99 -2.54; Si -0.01 -0.03 -4.81; Ti 4.50 0.05 1.94; N 1.51 -3.43 3.20; N -1.51 -3.44 3.20; Ti 1.52 -1.69 4.40; Ti -1.53 -1.69 4.40; Si 4.54 2.54 -0.26; Mo -4.51 -2.60 -0.34; Ti 3.01 0.92 4.32; Ti -3.04 0.92 4.33; Si -2.24 -1.32 -4.81; Si 0.01 2.60 -4.83; Mo 2.25 1.29 -4.84; Si 2.27 -1.31 -4.83; Mo 0.01 -2.63 -4.83; Mo -2.26 1.29 -4.85; N 4.50 1.79 3.14; Ti 1.49 3.52 4.35; Ti -1.52 3.52 4.35; N 1.49 0.05 5.61; N -1.51 0.05 5.62; N -0.02 2.65 5.61; N 0.00 -2.58 5.64; Ti -4.52 -1.70 4.30; N -4.52 -3.44 3.14; Si -2.25 -3.94 -4.82; Si -4.54 -0.03 -4.84; Ti 5.99 2.68 2.02; N 3.02 -2.59 5.61; N -3.02 -2.59 5.61; N 2.98 2.65 5.61; Ti -0.01 -0.85 6.91; Si -5.63 -3.29 -2.54; Mo 5.65 3.23 -2.57; Si 4.52 2.61 -4.82; Mo -4.51 -2.63 -4.84; N 4.51 0.03 5.57; Ti 4.49 3.51 4.39; Mo -1.13 -0.65 -7.10; Si 1.14 0.65 -7.10; Ti 1.50 1.77 6.85; Ti -1.53 1.77 6.86; Si 1.13 -1.96 -7.08; Si -1.15 1.95 -7.09; Ti 2.99 -0.85 6.81; Ti -3.00 -0.84 6.81; Ti -1.50 -3.45 6.89; Ti 1.50 -3.45 6.90; Si -1.10 -3.25 -7.08; Mo 1.12 3.27 -7.09; Si -3.39 0.65 -7.09; Mo 3.39 -0.66 -7.11; Si 3.37 1.94 -7.10; Si -3.40 -1.96 -7.10; N -0.01 0.89 8.08; Ti 4.51 1.79 6.81; N 1.51 -1.71 8.07; N -1.51 -1.71 8.07; N 2.98 0.90 8.01; N -3.01 0.91 8.01; N 6.02 2.65 5.61; Ti -4.52 -3.45 6.85; N 1.48 3.51 8.07; N -1.53 3.51 8.08; Si -6.78 -3.93 -4.82; Ti -1.55 0.02 9.22; Ti 1.53 0.02 9.22; N -4.52 -1.74 8.01; Si 0.00 0.01 -9.37; Si -5.63 -3.25 -7.10; Ti 0.01 -2.58 9.28; Mo 5.64 3.26 -7.10; Si 0.01 2.64 -9.30; Ti -0.03 2.63 9.31; Mo 0.02 -2.59 -9.35; Mo -2.28 1.31 -9.34; Si -2.26 -1.29 -9.37; Mo 2.25 1.31 -9.39; Si 2.27 -1.29 -9.42; N 4.50 3.51 8.07; Ti -3.03 -2.57 9.18; Ti 3.00 2.62 9.18; Ti 3.02 -2.56 9.22; Ti 4.50 0.02 8.98; Si -2.27 -3.92 -9.31; Si -4.53 0.01 -9.42; Si 4.51 2.63 -9.37; Mo -4.52 -2.59 -9.39; Ti 5.99 2.61 9.22; Mo -0.01 0.02 11.58; Si -1.12 2.00 -11.38; Si 2.20 1.39 11.43; Si -2.20 1.37 11.44; Si -2.26 -1.32 11.45; Si 2.21 -1.30 11.47; Si -1.14 -3.25 -11.40; Mo 1.12 3.30 -11.56; Si -6.77 -3.90 -9.37; Mo 4.51 0.02 11.50; Si -4.49 -2.66 11.43; Si 4.47 2.67 11.45; Mo 6.75 3.95 11.58"}, "run_times": ["relaxations with the learned potential PET-MAD, which propose the guest's sites, 3 runs (81 to 135 atoms): 52 to 214 s each on 16 vCPUs (AMD EPYC).", "r²SCAN relaxation, 5 runs (81 to 135 atoms): 67 to 352 s each on 8 vCPUs (AMD EPYC, AMD EPYC 9755, Intel Xeon).", "r²SCAN single point, with a search for lower electronic states, in the DFT code, 2 runs (81 atoms): 251 to 360 s each on 8 vCPUs (AMD EPYC).", "r²SCAN single point, with a search for lower electronic states, in the DFT code, 7 runs (81 to 135 atoms): 204 to 1,038 s each on 16 vCPUs (AMD EPYC, AMD EPYC 9755, Intel Xeon, Intel Xeon 6975P-C).", "PBEsol stresses of the perfect crystal, for its lattice, in the DFT code (3 atoms): 20 s on 16 vCPUs (AMD EPYC).", "PBEsol single point, with a search for lower electronic states, in the DFT code (81 atoms): 229 s on 16 vCPUs (Intel Xeon Platinum 8488C).", "PBEsol single point, with a search for lower electronic states, in the DFT code, 2 runs (81 atoms): 170 to 196 s each on 8 vCPUs (AMD EPYC).", "RPBE stresses of the perfect crystal, for its lattice, in the DFT code (3 atoms): 19 s on 16 vCPUs (AMD EPYC).", "RPBE single point, with a search for lower electronic states, in the DFT code (81 atoms): 245 s on 16 vCPUs (AMD EPYC 9755).", "RPBE single point, with a search for lower electronic states, in the DFT code, 2 runs (81 atoms): 97 to 208 s each on 8 vCPUs (AMD EPYC).", "r²SCAN relaxation, in which at least one calculation stopped for want of memory, 6 runs: 315 to 755 s each on 8 vCPUs (AMD EPYC, Intel Xeon).", "r²SCAN relaxation, 6 runs (135 atoms): 326 to 531 s each on 16 vCPUs (AMD EPYC, AMD EPYC 9755).", "r²SCAN single point, with a search for lower electronic states, in the DFT code, 2 runs (135 atoms): 37 to 137 s each on one H200.", "PBEsol single point, with a search for lower electronic states, in the DFT code, 6 runs (81 to 432 atoms): 20 to 58 s each on one H100.", "PBEsol single point, with a search for lower electronic states, in the DFT code, 2 runs (135 atoms): 19 to 51 s each on one H200.", "RPBE single point, with a search for lower electronic states, in the DFT code, 8 runs (81 to 432 atoms): 21 to 68 s each on one H100.", "r²SCAN relaxation (135 atoms): 44 s on one H200.", "r²SCAN relaxation, 5 runs (135 to 432 atoms): 29 to 42 s each on one H100.", "r²SCAN single point, with a search for lower electronic states, in the DFT code, 5 runs (81 to 432 atoms): 28 to 145 s each on one H100.", "rev-vdW-DF2 stresses of the perfect crystal, for its lattice, in the DFT code (3 atoms): 36 s on 16 vCPUs (Intel Xeon).", "rev-vdW-DF2 single point, with a search for lower electronic states, in the DFT code (81 atoms): 126 s on 8 vCPUs (AMD EPYC).", "rev-vdW-DF2 single point, with a search for lower electronic states, in the DFT code, 3 runs (81 to 432 atoms): 20 to 39 s each on one H100."]}